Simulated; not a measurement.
{"material": "amorphous Si₈₄Mg₁₀P₆ oxide", "nominal_atomic_percent": {"Mg": 3.41, "O": 65.87, "P": 2.05, "Si": 28.67}, "how_its_cells_were_made": "The learned potential PET-MAD-S 1.6 cooled 6 melts of about 100 atoms (starting temperature 4100 to 4500 K) at 90 to 99 K/ps, with its pressure corrected to DFT's, to 45% of their starting temperature, and then to 300 K in a few ps. VASP, in r²SCAN+rVV10 without spin, then relaxed each glass's atoms and volume at 0 K. Springs kept the hot anions from pairing. So fast a quench leaves more disorder than a real glass has, and the composition may really crystallise or unmix.", "cell": "Number 1 of 6. One cell's values scatter about the glass's.", "atoms_in_the_cell": {"Mg": 3, "O": 66, "P": 2, "Si": 29}, "structure": {"method": "A learned potential's quench, last relaxed in r²SCAN+rVV10 by our DFT code.", "cubic_cell_side_angstrom": 11.498, "positions_angstrom": {"Mg": [[2.06, 0.65, 2.3], [9.63, 10.49, 10.87], [2.68, 9.43, 2.03]], "O": [[6.38, 10.97, 0.83], [6.24, 2.39, 7.47], [10.44, 4.68, 1.95], [3.15, 0.76, 3.89], [3.5, 8.65, 3.51], [7.92, 10.43, 7.3], [10.17, 10.91, 8.72], [6.48, 8.85, 10.38], [3.25, 11.02, 1.08], [7.53, 6.31, 10.07], [7.31, 7.49, 0.96], [4.14, 3.74, 6.44], [5.05, 8.81, 1.0], [0.75, 6.75, 7.28], [5.83, 5.91, 6.3], [2.04, 8.08, 0.65], [2.88, 1.11, 10.51], [0.7, 9.36, 7.53], [9.86, 6.76, 3.55], [4.62, 10.59, 10.39], [8.01, 11.11, 10.01], [2.56, 3.62, 10.65], [10.7, 10.92, 6.15], [7.93, 0.5, 2.62], [6.89, 9.39, 2.81], [10.67, 0.2, 3.6], [9.5, 2.34, 1.29], [11.36, 3.52, 11.2], [4.95, 1.16, 5.58], [0.74, 6.62, 2.48], [8.96, 8.43, 10.63], [10.6, 2.13, 5.33], [2.11, 10.08, 10.36], [1.06, 10.45, 2.42], [4.86, 7.46, 8.08], [4.1, 10.44, 5.34], [5.65, 6.98, 2.87], [5.49, 11.48, 3.45], [11.41, 8.16, 5.24], [8.6, 0.85, 5.28], [6.92, 2.62, 1.6], [11.39, 8.89, 10.84], [8.44, 3.37, 6.4], [1.72, 7.5, 9.58], [7.85, 3.93, 8.92], [6.02, 3.58, 5.03], [9.73, 8.7, 7.48], [8.94, 4.45, 11.28], [10.26, 10.89, 1.07], [8.77, 8.71, 5.15], [2.49, 8.33, 5.96], [5.11, 8.14, 5.61], [4.57, 2.5, 0.45], [5.26, 4.54, 2.0], [10.72, 6.71, 9.6], [1.28, 5.65, 0.15], [10.31, 9.19, 3.06], [8.54, 2.91, 3.68], [10.25, 6.97, 0.82], [4.15, 5.42, 4.26], [3.28, 6.17, 1.88], [8.55, 1.44, 8.16], [6.32, 4.23, 11.09], [0.97, 4.92, 9.16], [2.05, 2.25, 1.34], [7.14, 7.88, 7.01]], "P": [[4.37, 0.21, 4.5], [5.65, 7.38, 6.86]], "Si": [[10.08, 3.72, 0.68], [5.66, 9.87, 11.34], [8.98, 2.47, 5.17], [10.08, 8.21, 4.3], [8.25, 2.07, 2.31], [4.58, 5.78, 2.74], [2.99, 2.36, 0.07], [7.66, 4.7, 10.33], [7.5, 7.71, 10.86], [1.86, 6.56, 1.32], [4.99, 4.79, 5.47], [8.5, 11.36, 8.55], [10.66, 6.26, 2.23], [1.5, 8.66, 10.67], [5.75, 3.47, 0.9], [1.15, 4.35, 10.67], [3.21, 11.12, 10.98], [6.21, 8.17, 1.97], [10.73, 10.01, 7.49], [6.7, 10.97, 2.42], [5.32, 2.62, 6.18], [0.67, 6.47, 8.86], [10.35, 7.63, 10.87], [0.98, 8.13, 6.46], [8.32, 8.95, 6.7], [7.79, 2.8, 7.78], [3.73, 8.84, 5.05], [10.22, 0.53, 5.09], [10.95, 10.55, 2.44]]}}, "density": {"method": "The volume that VASP's r²SCAN+rVV10 gave after the learned potential's quench.", "known_error": "It was 4% from the measured density (root mean square) in 45 oxide glasses and dense films.", "g_per_cm3": 2.19}, "thermal_conductivity": {"method": "Calculated by the harmonic theory of Allen and Feldman, in r²SCAN+rVV10 without spin, by our plane-wave PAW DFT code. That relaxed the cell's atoms again at its volume, to 0.003 eV/Å, and found its force constants by perturbation theory, at 500 eV and Γ. They were interpolated to 4×4×4 wavevectors, with the long-ranged forces of the Born charges. A mode's diffusivity sums its couplings to the others by the heat flux, and we gave that sum's delta function a Gaussian's standard deviation of 1.5 meV, which is four spacings of the lower half of the modes. The modes have Bose–Einstein statistics, and the structure is frozen at every temperature. Anharmonicity, the long free paths of sound waves, any electrons' heat and a film's interfaces are left out.", "known_error": "It usually reads low, and it failed its check on films. For about 55 bulk oxide glasses at room temperature, it gave a median 0.8 of the measured value, and 0.65 to 1.1 for eight in ten. About a quarter of those were measured as diffusivities, which we multiplied by our own heat capacities. For 19 oxide and nitride films the median was 0.8 too, but that range was 0.5 to 1.6, and it predicted the changes between one laboratory's films no better than assuming none. In–Zn and In–Ga–Zn oxides read 0.45 to 0.75, and no oxide of Hf or Zr could be checked. Other temperatures are nearly unchecked, and the cold values can be much lower still, as Si₃N₄'s was at 100 K.", "at_300_k_w_per_m_k": 0.802, "along_x_y_and_z_at_300_k_w_per_m_k": [0.789, 0.924, 0.694], "by_temperature_w_per_m_k": {"100 K": 0.4, "150 K": 0.556, "200 K": 0.665, "250 K": 0.743, "300 K": 0.802, "400 K": 0.884, "500 K": 0.935, "600 K": 0.968}}, "dielectric_response": {"method": "Perturbation theory in r²SCAN+rVV10 by our DFT code, on a shifted 2×2×2 mesh, with the ions' part from the harmonic modes at Γ. One soft mode can dominate that part in a cell.", "known_error": "These weren't themselves checked against measurements. In 356 oxide cells both constants were a median 2% above those of a method in VASP, whose static constant erred by about 25% against measured oxides. That one was 1.6 to 1.8 times too high for five of nine films with much La or Zr, and only 0.4 to 0.6 of the four highest measured constants, those of Nb₂O₅, SrTa₂O₆, LaLuO₃ and a bismuth borate.", "electronic_dielectric_constant": 2.13, "static_dielectric_constant": 3.87, "mean_born_charges_e": {"Mg": 1.92, "O": -1.56, "P": 3.6, "Si": 3.11}}, "run_times": ["r²SCAN+rVV10 relaxation, perturbation theory with a field and Allen–Feldman sums in our DFT code (100 atoms): 398 s on 16 vCPUs (AMD EPYC)."]}